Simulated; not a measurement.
{"formula": "Zr3NbIn2", "space_group": "Cmmm", "property": "relaxed structure and formation energy", "method": {"name": "r²SCAN", "program": "dft", "known_error": "On alloys and other crystals with few anions or none in our tests, it missed measured formation enthalpies by 0.05 eV per atom and volumes by 1.5% on average. Its competing phases and elements may have used any of our builds. Put on one zero, their energies agreed within 0.13 meV per atom in nine of ten, but about one magnetic run in fifty ended in another state."}, "notes": ["A learned potential took the relaxation's first steps, and DFT finished it. No distortion of lower symmetry was looked for, except any that an order of spins or orbitals brings, so the crystal may be unstable against one.", "The hull is built from a list of measured and predicted phases of these elements, in the same method. Most of those were relaxed by a learned potential and then loosely by DFT, which in a few left the potential's cell as it was.", "In our tests the cohesive energies of 22 transition metals missed by 0.4 eV per atom on average, and a compound carries its elements' errors in proportion.", "The states at the Fermi level are averaged over about 0.1 eV.", "A label such as Zr1 counts that element's sites, in the structure's order.", "The formation energy is relative to ω-Zr (lower in r²SCAN than its usual form), bcc Nb and tetragonal In.", "Our list of phases has no other structure of this formula, so none was compared."], "structure": {"cell": {"a": 5.056, "b": 15.042, "c": 6.797}, "sites": [["Zr", "4k", 0, 0, 0.2428], ["Zr", "8n", 0, 0.3277, 0.2364], ["Nb", "4i", 0, 0.1633, 0], ["In", "2b", 0.5, 0, 0], ["In", "2c", 0.5, 0, 0.5], ["In", "4j", 0, 0.1636, 0.5]], "relaxed_in": "r²SCAN", "before_relaxation": {"source": "a calculated one from the Alexandria database", "space_group": "Cmmm", "cell": {"a": 5.067, "b": 15.079, "c": 6.821}, "sites": [["Zr", "4k", 0, 0, 0.2425], ["Zr", "8n", 0, 0.3275, 0.236], ["Nb", "4i", 0, 0.1637, 0], ["In", "2b", 0.5, 0, 0], ["In", "2c", 0.5, 0, 0.5], ["In", "4j", 0, 0.1635, 0.5]]}}, "values": {"formation_energy_eV_per_atom": -0.294, "energy_above_hull_meV_per_atom": 28, "cohesive_energy_eV_per_atom": 5.01, "band_gap_eV": 0.0, "states_at_fermi_level_per_eV_per_atom": 0.61, "unenhanced_sommerfeld_coefficient_mJ_per_K2_per_mol_of_atoms": 1.44, "density_g_per_cm3": 7.66, "volume_Å3_per_atom": 21.54, "magnetic_order": "none", "dimensions_of_bonding": 3, "is_polar": false, "nearest_neighbours_Å": {"Zr–Nb": 2.95, "Zr–In": 3.02}, "neighbours": {"Zr1": "2 Nb at 2.96 Å, 6 In (4 at 3.02 and 2 at 3.07 Å) and 6 Zr (1 at 3.30, 1 at 3.50 and 4 at 3.62 Å)", "Zr2": "3 Nb (1 at 2.95 and 2 at 3.00 Å), 5 In (2 at 3.05, 2 at 3.10 and 1 at 3.15 Å) and 6 Zr at 3.21 to 3.62 Å", "Nb": "8 Zr (2 at 2.95, 2 at 2.96 and 4 at 3.00 Å) and 4 In (2 at 3.40 and 2 at 3.53 Å)", "In1": "8 Zr (4 at 3.02 and 4 at 3.05 Å), 2 In at 3.40 Å and 4 Nb at 3.53 Å", "In2": "8 Zr (4 at 3.07 and 4 at 3.15 Å) and 6 In (2 at 3.40 and 4 at 3.53 Å)", "In3": "8 Zr (2 at 3.02, 2 at 3.05 and 4 at 3.10 Å), 2 Nb at 3.40 Å and 4 In (2 at 3.53 and 2 at 3.63 Å)"}, "shortest_distances_of_other_pairs_Å": {"Nb–Nb": 3.63}, "lowest_mixture_of_other_formulas": [{"formula": "Zr5In3", "space_group": "I4/mcm", "share_of_atoms": 0.667, "formation_energy_eV_per_atom": -0.375, "structure_is_by_analogy": true}, {"formula": "ZrIn", "space_group": "P4/mmm", "share_of_atoms": 0.167, "formation_energy_eV_per_atom": -0.434, "structure_is_from": "the Materials Project"}, {"formula": "Nb", "share_of_atoms": 0.167}], "energy_above_that_mixture_meV_per_atom": 28}, "notes_on_the_results": {"notes": ["No lower state came from starting with parallel or opposed spins."]}, "run_times": {"relaxation_and_ground_state": ["The learned potential PET-MAD, first guess at the structure, which DFT may not use (12 atoms): 11 s on 4 vCPUs (AMD EPYC).", "r²SCAN single point, 7 runs (12 atoms): from 11 s (144 k-points, light settings) to 39 s (144 k-points, spin-polarised, light settings) on 4 vCPUs (AMD EPYC), summing to 2.8 min.", "r²SCAN single point, 5 runs: from 11 s (12 atoms, 420 k-points) to 32 s (24 atoms, 72 k-points, spin-polarised, light settings) on 16 vCPUs (AMD EPYC), summing to 1.9 min.", "r²SCAN relaxation (12 atoms, 144 k-points, 5 steps): 13 s on 16 vCPUs (AMD EPYC).", "r²SCAN single point with band energies (12 atoms, 200 k-points, bands at 152 k-points): 15 s on 16 vCPUs (AMD EPYC).", "Together these used 49 vCPU-minutes."]}}